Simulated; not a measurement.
{"conductor": "CuAl2 (θ phase)", "space_group": "I4/mcm (140)", "shape": "a free-standing wire along [100]", "atoms_in_the_bare_cut's_repeat": "Al8Cu4", "nominal_diameter_nm_at_r²SCAN's_lattice": 0.6, "series": ["The wires of CuAl2 (θ phase) along [100]"], "about": "The ballistic conductance counts the channels that are open along the current, with the atoms at rest. It's the most that this perfect periodic structure could pass, with ideal contacts, and isn't a resistivity: a real line conducts far less once it's longer than a mean free path, and roughness can scatter its surface's states most.", "method": "Plane-wave PAW DFT in VASP, in r²SCAN, PBEsol and RPBE, at 450 eV, with the datasets Al and Cu, about 11 Å of vacuum and no dipole correction. The structure is r²SCAN's, and in PBEsol and RPBE it's scaled evenly to that method's own bulk volume, without being relaxed again. The self-consistent run, which gives the work function, has a Gaussian smearing of 0.06 eV, and k-points that span 60 Å or more. In its fixed potential we took the bands and their slopes at 51 k-points in r²SCAN, on a mesh that is 6 times as fine near the Fermi level. Our own script then continued each level linearly across its cell of that mesh, found the chemical potential at 300 K, and averaged the number of open channels over the electrons' energies. The bulk's values are calculated likewise, along the same direction. The nominal diameter and cross-section are those of a cylinder that holds the conductor's atoms at the bulk's mean volume for an atom. The excess energy is at 0 K, over as much of the bulk crystal as its atoms make. 1 fΩ m² is 10⁻¹⁵ Ω m², and one quantum is 77.5 µS.", "structure_found_by": "Of the round cuts of about this diameter through the crystal, we took the one that breaks the fewest bonds for its girth and keeps near the formula, by a count of bonds and not by DFT. It keeps r²SCAN's bulk lattice along its axis, in the shortest repeat. PBEsol relaxed all its atoms, both as cut and from a shaken start with no symmetry. The shaken one ended 0.203 eV lower, and r²SCAN then relaxed that. Longer repeats and other packings weren't searched, so it needn't be the lowest form, and a real wire might reconstruct or break up. r²SCAN's relaxation has 0.1 eV of smearing, and k-points that span 40 Å or more. With those it also tried a start with parallel moments and one with mixed signs. No moment of 0.1 μB stayed that lowers the cell by 3 meV, so the final runs start with no spin. r²SCAN was also searched again with its final run's settings, from parallel and mixed moments, and the lowest settled state is taken if it's over 3 meV lower, in that method alone and with no further relaxation.", "tests": "Our sums gave free electrons' exact conductance within 1% in one, two and three dimensions, but they can miscount at a node or a small gap, usually upwards, unless the mesh there is very fine. Several metals' bulk conductances are within about 1% of those that a second code, our DFT code, gave by another method, and CoSi's and CuAl2's within 3%. A finer mesh moved most tested bulks' by at most about 1%. In six wires, of Cu, Ru, Mo, NiAl, CoSi and NbAs, a cutoff of 600 eV, 5 Å more vacuum or denser k-points in the self-consistent run moved r²SCAN's conductance by at most 1.3%, its excess energy by 0.2% and its work function by 0.09 eV (2%). Two other settings matter more. ", "lab_check": "The conductance hasn't been checked against measurements. The work functions missed our check, on 24 clean faces of ten elements, in films of 1.5 nm or more, against Derry, Kern and Worth's recommended values (as arXiv:1902.07811 quotes them). On average r²SCAN's were 0.28 eV (5.9%) off, PBEsol's 0.20 eV (4.2%) and RPBE's 0.41 eV (8.7%), mostly too low, where our mark was 5%. Their changes between faces were 38 to 43% off, against a mark of 35%, though about 89% had the right sign.", "doubts": ["Some of these results are doubtful; see the notes after them."], "results": {"r²SCAN": {"ballistic_conductance_along": {"[100]": {"in_quanta_of_2e2_over_h": 3.64, "per_area_of_the_cross_section_per_fOhm_m2": 0.982, "the_bulk's_per_fOhm_m2": 0.928, "over_the_bulk's": 1.06, "quanta_with_the_chemical_potential_shifted_by_eV": {"-0.2": 3.02, "-0.1": 3.53, "+0.1": 3.16, "+0.2": 3.89}, "conductivity_over_the_bulk's_if_all_states_had_one_lifetime": 0.666}}, "density_of_states_at_the_chemical_potential_per_eV_and_atom_of_the_conductor": 0.465, "the_bulk's_density_of_states": 0.309, "work_function_eV": 4.18, "excess_energy_eV_per_atom": 0.914, "excess_energy_per_nominal_surface_J_m2": 1.54}, "PBEsol": {"lengths_scaled_by": 1.0025, "ballistic_conductance_along": {"[100]": {"in_quanta_of_2e2_over_h": 3.62, "per_area_of_the_cross_section_per_fOhm_m2": 0.97, "the_bulk's_per_fOhm_m2": 0.954, "over_the_bulk's": 1.02, "quanta_with_the_chemical_potential_shifted_by_eV": {"-0.2": 3.11, "-0.1": 3.36, "+0.1": 3.09, "+0.2": 3.89}, "conductivity_over_the_bulk's_if_all_states_had_one_lifetime": 0.645}}, "density_of_states_at_the_chemical_potential_per_eV_and_atom_of_the_conductor": 0.496, "the_bulk's_density_of_states": 0.327, "work_function_eV": 4.15, "excess_energy_eV_per_atom": 0.96, "excess_energy_per_nominal_surface_J_m2": 1.61}, "RPBE": {"lengths_scaled_by": 1.0202, "ballistic_conductance_along": {"[100]": {"in_quanta_of_2e2_over_h": 3.66, "per_area_of_the_cross_section_per_fOhm_m2": 0.948, "the_bulk's_per_fOhm_m2": 0.943, "over_the_bulk's": 1.01, "quanta_with_the_chemical_potential_shifted_by_eV": {"-0.2": 2.89, "-0.1": 3.22, "+0.1": 2.91, "+0.2": 3.87}, "conductivity_over_the_bulk's_if_all_states_had_one_lifetime": 0.63}}, "density_of_states_at_the_chemical_potential_per_eV_and_atom_of_the_conductor": 0.503, "the_bulk's_density_of_states": 0.335, "work_function_eV": 4.04, "excess_energy_eV_per_atom": 0.742, "excess_energy_per_nominal_surface_J_m2": 1.2}}, "agreement_on_the_conductance_per_area": {"[100]": {"range_across_methods_as_percent_of_their_mean": 4, "it_is": "within 3% of the bulk's in at least one method"}}, "inside_the_wire": {"about": "In r²SCAN. The shares of the conductance along [100] weigh each state by its projections on the atoms' spheres, which favour d orbitals.", "a_bond_joins_atoms_of_the_ideal_cut_within_A": 3.06, "percent_of_the_bulk's_bonds_lost": 42, "mean_change_in_a_bond's_length_percent": -1.2, "widest_distance_across_between_nuclei_A": 4.8, "percent_of_atoms_that_lost_a_bond": 92, "percent_of_the_conductance_on_those": 88}, "structure_in_r²SCAN": {"repeat_A": [[5.995, 0.0, 0.0]], "currents'_directions": {"[100]": [1.0, 0.0, 0.0]}, "atoms_A": [["Cu", -0.003, 4.115, 7.921], ["Al", 1.717, 2.605, 6.227], ["Al", 4.272, 5.647, 6.281], ["Al", 5.119, 3.096, 5.541], ["Al", 0.924, 5.2, 5.614], ["Al", 3.84, 3.093, 8.005], ["Al", 2.14, 5.149, 8.102], ["Cu", 3.008, 4.136, 4.97], ["Cu", -0.186, 1.726, 7.412], ["Cu", 0.171, 6.518, 7.498], ["Al", 1.56, 2.457, 8.921], ["Al", 4.427, 5.75, 8.985]]}, "notes_on_the_results": {"doubts": ["An atom moved by 0.9 Å from the ideal cut, so this has partly rebuilt itself, and may no longer have the named faces or the crystal's packing."]}, "run_times": ["r²SCAN relaxation of a bulk crystal, in VASP, 2 runs (6 atoms): 89 to 274 s each on 16 vCPUs (AMD EPYC).", "r²SCAN bands of a bulk crystal, in VASP (6 atoms): 454 s on 32 vCPUs (AMD EPYC).", "PBEsol relaxation of a bulk crystal, in VASP, 2 runs (6 atoms): 40 to 126 s each on 16 vCPUs (AMD EPYC).", "PBEsol bands of a bulk crystal, in VASP (6 atoms): 163 s on 32 vCPUs (AMD EPYC).", "RPBE relaxation of a bulk crystal, in VASP, 2 runs (6 atoms): 39 to 134 s each on 16 vCPUs (AMD EPYC).", "RPBE bands of a bulk crystal, in VASP (6 atoms): 176 s on 32 vCPUs (Intel Xeon).", "PBEsol relaxation of a wire, in VASP, 2 runs (12 atoms): 164 to 274 s each on 32 vCPUs (AMD EPYC).", "r²SCAN relaxation of a wire, in VASP (12 atoms): 163 s on 32 vCPUs (AMD EPYC).", "r²SCAN single point of a wire, in VASP, 4 runs (12 atoms): 104 to 345 s each on 32 vCPUs (AMD EPYC, Intel Xeon).", "r²SCAN bands of a wire, in VASP (12 atoms): 394 s on 32 vCPUs (Intel Xeon).", "r²SCAN single point of a bulk crystal, in VASP (6 atoms): 312 s on 16 vCPUs (AMD EPYC).", "PBEsol bands of a wire, in VASP (12 atoms): 230 s on 32 vCPUs (Intel Xeon).", "PBEsol single point of a bulk crystal, in VASP (6 atoms): 172 s on 16 vCPUs (AMD EPYC).", "RPBE bands of a wire, in VASP (12 atoms): 257 s on 32 vCPUs (Intel Xeon).", "RPBE single point of a bulk crystal, in VASP (6 atoms): 76 s on 16 vCPUs (Intel Xeon)."]}